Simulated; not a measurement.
{"formula": "NaMnMoF6", "space_group": "P-31c", "property": "magnetic ground state among collinear orders", "method": {"name": "r²SCAN+U (U = 1.7 eV on Mn and 2.7 eV on Mo)", "program": "dft", "known_error": "On oxides and halides with a U in our tests, it told rightly whether a magnet has a net moment or is an antiferromagnet in 158 of 184, missed measured ordered moments by 0.3 μB on average, and gave an order to 10 of 11 that really have none. Its competing phases and elements may have used any of our builds. Put on one zero, their energies agreed within 0.13 meV per atom in nine of ten, but about one magnetic run in fifty ended in another state."}, "notes": ["The moments are spins alone, and a site's is that within a sphere whose radius is about 0.4 of its atom's shortest bond. That holds only a third to three quarters of a 4d or 5d ion's spin.", "The gap in r²SCAN+U may be too narrow, but a U on Mo or W can also open a gap in a crystal that is really a metal."], "caution": "Some of these results are doubtful; see the notes after them.", "structure": {"cell": {"a": 5.604, "c": 9.162}, "sites": [["Na", "2b", 0, 0, 0], ["Mn", "2c", "1/3", "2/3", 0.25], ["Mo", "2d", "2/3", "1/3", 0.25], ["F", "12i", 0.0078, 0.355, 0.6356]], "relaxed_in": "r²SCAN+U (U = 1.7 eV on Mn and 2.7 eV on Mo)", "starting_structure": "a calculated one from the Alexandria database"}, "values": {"magnetic_order": "ferromagnetic", "kind_of_order_is_decided_in_this_method": false, "net_moment_μB_per_formula_unit": 8.0, "magnetisation_T": 0.75, "site_moments_μB": {"Mn": 4.28, "Mo": 1.77, "F": 0.06}, "list_of_orders": [{"order": "spins opposed in none of the Mn–Mo pairs at 3.24 Å, all at 4.58 Å and none at 6.47 Å", "energy_meV_per_magnetic_atom": 0.0}, {"order": "spins opposed in none of the Mn–Mo pairs at 3.24 Å, half at 4.58 Å and none at 6.47 Å", "energy_meV_per_magnetic_atom": 0.0}, {"order": "parallel spins", "energy_meV_per_magnetic_atom": 0}, {"order": "spins opposed in 1/3 of the Mn–Mo pairs at 3.24 Å, all at 4.58 Å and all at 6.47 Å", "energy_meV_per_magnetic_atom": 2.4}, {"order": "Mn opposed to Mo (spins opposed in all of the Mn–Mo pairs at 3.24 Å, all at 4.58 Å and all at 6.47 Å)", "energy_meV_per_magnetic_atom": 7.4}]}, "ground_state": {"method": "r²SCAN+U", "program": "dft", "energy_above_hull_meV_per_atom": 19}, "notes_on_the_results": {"notes": ["By their coarse meshes of k-points, the list's energies can be several meV off.", "The magnetic order is undecided, since the lowest states are too close to rank with confidence. One of them has opposed spins and no net moment, and the values are for another.", "This is the lowest state found from 15 collinear starts. The list's distances and energies, per Mn or Mo atom, are from rougher runs with fewer k-points, on the structure relaxed from parallel spins. With the full k-points, and relaxed only where that promised a gain, the best other state lies within 0.1 meV per Mn or Mo atom of it. The gap depends on the order: in r²SCAN+U and on the same k-points, another state, with opposed spins and no net moment, has a gap that is 0.29 eV wider. The list leaves out further states, from +2.5 up."]}}